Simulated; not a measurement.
{"formula": "V2Co2Zn", "space_group": "P4/mbm", "property": "electric field gradients and quadrupole couplings", "method": {"name": "r²SCAN", "program": "dft", "known_error": "In our tests on 74 crystals, none a known magnet or with a U, 83 quadrupole couplings lay typically 10% from the measured ones, but small ones can be far off, and in four salts with nearly degenerate d orbitals Fe's Mössbauer splittings were mostly 1.6 to 3 times too large."}, "notes": ["The gradients are for atoms at rest. Vzz is the tensor's principal value of largest size. A coupling is the size of eQVzz/h, for the isotope's tabulated quadrupole moment Q (Stone, IAEA, INDC(NDS)-0833, 2021).", "The gradients are those of the magnetic state, whose order, uneven filling of the orbitals or slight distortion can give a site a gradient or an asymmetry that the structure's symmetry forbids. Where it makes a site's atoms differ, the largest is given. An NQR line leaves out the hyperfine field of that order, which would split it.", "The remaining notes are on the crystal's structure and ground state.", "r²SCAN puts the magnetic metals Cr, Fe and Co too low in energy beside many of their compounds, so one that has been made can seem unstable, most of all where that element is among its competing phases.", "r²SCAN can give a metal moments that are too large, or that the real one lacks, and can choose the wrong order."], "caution": "Some of these results are doubtful; see the notes after them.", "values": {"sites": {"V": {"Vzz_1e21_V_per_m2": 3.71, "asymmetry": 0.5, "Vzz_axis": "at right angles to c", "isotope": "51V", "quadrupole_coupling_size_MHz": 4.66, "highest_NQR_line_MHz": 0.973}, "Co": {"Vzz_1e21_V_per_m2": 2.77, "asymmetry": 0.28, "isotope": "59Co", "quadrupole_coupling_size_MHz": 28.1, "highest_NQR_line_MHz": 5.98}, "Zn": {"Vzz_1e21_V_per_m2": 4.54, "asymmetry": 0.0, "isotope": "67Zn", "quadrupole_coupling_size_MHz": 13.4, "highest_NQR_line_MHz": 4.01}}}, "structure": {"cell": {"a": 6.669, "c": 2.754}, "sites": [["V", "4g", 0.1678, 0.6678, 0], ["Co", "4h", 0.3697, 0.8697, 0.5], ["Zn", "2b", 0, 0, 0.5]], "relaxed_in": "r²SCAN", "starting_structure": "a calculated one from the Alexandria database"}, "ground_state": {"method": "r²SCAN", "program": "dft", "energy_above_hull_meV_per_atom": 128, "magnetic_order": "antiferromagnetic"}, "notes_on_the_results": {"notes": ["By Löwdin's projections, V's d orbitals hold 4.10 electrons, and dxy + dx²−y² − (dxz + dyz)/2 − dz² is −0.03, with z along the axis of Vzz. These counts move charge from anions to cations, so they compare only between sites with like neighbours, and to about 0.03 electron. A positive imbalance makes Vzz more positive, but uneven p orbitals, which aren't counted, often outweigh it.", "At Co and Zn, a coarser mesh of k-points may change the gradient by up to a quarter, or by 0.04 × 10²¹ V/m² where it is small."]}, "run_times": {"this_property": ["r²SCAN single point with electric field gradients, 2 runs (10 atoms, spin-polarised): 2.1 min (1,470 k-points) and 4.1 min (3,024 k-points) on 16 vCPUs (AMD EPYC).", "r²SCAN single point (10 atoms, 704 k-points, spin-polarised): 68 s on 16 vCPUs (AMD EPYC).", "Together these used 2.0 vCPU-hours."]}}